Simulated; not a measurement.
{"material": "Nb₄N₅ on GaAs(001)", "family": "metallic compounds on III–V and II–VI semiconductors", "design": {"semiconductor": "GaAs", "face": "(001)", "contact": "Nb4N5"}, "name": "Nb₄N₅ on GaAs(001)", "semiconductor": "GaAs", "semiconductor_face": "(001)", "contact": "Nb4N5", "contact_structure": "relaxed from COD 1539323", "contact_space_group": "I4/m", "spin": "none, so any magnetic order is left out", "terminating_element": null, "segregated_element": null, "method": "Periodic cells of alternating semiconductor and contact, each with two interfaces and its own orientation of the contact, which takes the strain. The learned potential PET-MAD chose each cell's endings and arrangement. Our DFT code then relaxed all but the semiconductor's middle in r²SCAN (PAW, 480 eV). A barrier joins r²SCAN's Fermi level to the bulk's HSE06 band edges through the electrostatic potential in that middle, with spin–orbit coupling in the valence edge. It and the interface energy are means of the cell's two interfaces. The interface energy is against the bulk semiconductor and the strained contact, whose strain energy is the learned potential's, at the chemical potentials given, which are in the middle of any range that is left free, and against the pure element for any added atoms. That with no reservoir has each cell at the potentials that favour it least, of those that the two crystals allow. A relaxation has settled once its forces are under 0.12 eV/Å and the next step promises under 0.03 eV, or once they are under 0.35 eV/Å and two steps have gained under 0.03 eV.", "check_against_measurements": {"summary": "This method failed its comparison with measurements on such contacts. Against 47 published barriers of cleanly laid contacts on III–V crystals, nearly all pure metals and two on an antimony-covered face, it was 0.30 eV off (root mean square), and 0.19 eV too low on average. The difference between two contacts on one crystal was 0.22 eV off, which is worse than the 0.17 eV of predicting none, though the difference between two semiconductors under one metal did beat that. These compounds, the ordered alloys and interface energies are unchecked. So these values are this method's, and aren't known to be a real contact's.", "properties": {}}, "notes": ["with one cell, the barrier is that of the arrangement found, and another search could give a different one", "arsenic's chemical potential is against its layers as r²SCAN relaxed them, which lie much further apart than in grey arsenic", "every interface is clean and at 0 K; the search lets the outer 3 to 4 Å of each crystal mix, which for a reactive metal can take up most or all of the contact, as that may be only 11 Å thick", "the search is short and can miss the lowest arrangement, and the barriers have no image lowering or band bending", "the k-mesh is shifted to leave out the zone's centre, so states at a band's very edge aren't sampled; a negative barrier means that the Fermi level lies in the band, and its size is rough", "VASP supplied the band edges' small steps from the k-mesh to the true extrema, and the spin–orbit shift"], "caution": "Some of these results are doubtful; see the notes after them.", "electron_barrier_eV": 0.56, "hole_barrier_eV": 0.67, "hse06_band_gap_eV": 1.23, "interface_energy_J_per_m2": 1.58, "interface_energy_with_no_reservoir_J_per_m2": 2.06, "values_are": "means over the cells", "cells_without_a_result": 0, "barrier_standard_error_eV": 0.2, "barrier_standard_error_is": "from the difference between a cell's two interfaces", "chemical_potentials_against_the_elements_eV": {"Ga": -0.45, "As": -0.45, "Nb": -1.39, "N": -1.11}, "cells": [{"contact_face": "(110)", "contact_strains_percent": [6.7, -3.5], "area_angstrom2": 64.3, "formula": "As36Ga33N39Nb33", "electron_barrier_eV": 0.56, "hole_barrier_eV": 0.67, "interface_energy_J_per_m2": 1.58, "rough_electron_barriers_at_the_semiconductors_upper_and_lower_faces_from_the_field_in_its_middle_eV": [0.36, 0.76], "k_mesh": [6, 2, 1], "largest_force_eV_per_angstrom": 0.11, "relaxation_settled": true, "thickest_mixed_layer_angstrom": 0.0, "contact_atoms": 72, "contact_atoms_over_3.6_angstrom_from_the_semiconductors": 49, "structure_from_the_learned_potential": {"lattice_angstrom": [[4.01, 4.01, 0.0], [-8.019, 8.019, 0.0], [-1.61, -0.386, 38.385]], "species": ["Nb", "Nb", "Nb", "N", "N", "N", "Nb", "Nb", "Nb", "N", "N", "N", "Nb", "Nb", "Nb", "N", "N", "N", "Nb", "N", "Nb", "N", "N", "Nb", "As", "As", "As", "As", "Ga", "Ga", "Ga", "Ga", "As", "As", "As", "As", "Ga", "Ga", "Ga", "Ga", "As", "As", "As", "As", "Ga", "Ga", "Ga", "Ga", "As", "As", "As", "As", "Ga", "Ga", "Ga", "Ga", "As", "As", "As", "As", "Ga", "Ga", "Ga", "Ga", "As", "As", "As", "As", "Ga", "Ga", "Ga", "Ga", "As", "As", "As", "As", "Ga", "Ga", "Ga", "Ga", "As", "As", "As", "As", "Ga", "Ga", "Ga", "Ga", "As", "As", "As", "As", "Ga", "N", "N", "Nb", "Nb", "N", "Nb", "N", "N", "N", "Nb", "Nb", "Nb", "N", "N", "N", "Nb", "Nb", "Nb", "N", "N", "N", "Nb", "Nb", "Nb", "N", "N", "N", "Nb", "Nb", "Nb", "N", "N", "N", "N", "N", "N", "Nb", "Nb", "Nb", "N", "N", "N", "Nb", "Nb", "Nb", "N", "N", "N"], "cartesian_positions_angstrom": [[-0.944, 4.752, -16.258], [-5.002, 6.136, -16.257], [3.062, 3.413, -16.227], [-2.869, 5.703, -16.105], [1.154, 4.354, -16.068], [-6.872, 7.058, -16.054], [-2.079, 2.266, -15.139], [-2.088, 7.635, -15.154], [-6.054, 8.92, -15.117], [-0.129, 1.407, -15.05], [-4.118, 8.112, -15.054], [-0.11, 6.811, -15.037], [-3.221, 4.843, -14.354], [0.763, 3.397, -14.257], [-3.273, 10.071, -14.178], [-5.261, 5.382, -14.168], [-1.282, 4.01, -14.131], [-5.29, 10.7, -14.12], [-0.537, 5.766, -13.381], [-2.455, 6.571, -13.349], [3.51, 4.474, -13.334], [1.493, 5.156, -13.329], [-6.504, 7.853, -13.274], [-4.514, 7.154, -13.223], [0.058, 2.301, -11.551], [-3.94, 9.311, -11.545], [-0.015, 6.914, -11.1], [-4.039, 5.478, -11.064], [-5.962, 9.945, -10.186], [-1.881, 2.204, -9.995], [-2.153, 9.809, -9.876], [-2.008, 6.075, -9.74], [2.054, 4.025, -8.728], [-6.069, 7.975, -8.646], [-1.894, 4.042, -8.4], [-2.091, 7.996, -8.288], [3.987, 4.025, -7.189], [0.145, 4.001, -7.111], [-4.156, 8.008, -7.049], [-3.975, 4.005, -7.035], [0.022, 1.989, -5.698], [0.033, 5.989, -5.664], [-4.028, 6.012, -5.642], [-4.042, 10.054, -5.694], [-6.015, 6.015, -4.253], [2.005, 2.005, -4.253], [2.005, 6.015, -4.253], [-2.005, 6.015, -4.253], [-6.015, 8.019, -2.835], [2.005, 4.01, -2.835], [-2.005, 4.01, -2.835], [-2.005, 8.019, -2.835], [-4.01, 4.01, -1.418], [-4.01, 8.019, -1.418], [4.01, 4.01, -1.418], [0.0, 4.01, -1.418], [-4.01, 6.015, 0.0], [-4.01, 10.024, 0.0], [0.0, 2.005, 0.0], [0.0, 6.015, 0.0], [2.005, 6.015, 1.418], [-2.005, 6.015, 1.418], [-6.015, 6.015, 1.418], [2.005, 2.005, 1.418], [-2.005, 4.01, 2.835], [-2.005, 8.019, 2.835], [-6.015, 8.019, 2.835], [2.005, 4.01, 2.835], [4.01, 4.01, 4.253], [0.0, 4.01, 4.253], [0.0, 8.019, 4.253], [-4.01, 8.019, 4.253], [-0.014, 1.993, 5.651], [-0.013, 6.041, 5.673], [-4.03, 6.02, 5.7], [-3.97, 10.002, 5.685], [-6.013, 9.95, 7.018], [-2.013, 2.043, 7.072], [-2.018, 6.101, 7.092], [-1.996, 9.998, 7.184], [1.991, 3.947, 8.346], [-1.938, 4.103, 8.476], [-6.04, 8.024, 8.566], [-2.012, 8.006, 8.687], [0.1, 3.956, 9.857], [3.886, 4.012, 9.84], [-3.867, 3.96, 9.945], [-4.104, 8.06, 10.1], [0.886, 5.95, 11.203], [-0.534, 1.99, 11.247], [-4.096, 5.907, 11.486], [-4.508, 10.199, 11.484], [-2.308, 10.158, 12.456], [-5.728, 7.784, 13.538], [-1.592, 6.546, 13.646], [0.31, 0.626, 13.716], [-3.553, 7.211, 13.737], [2.303, 5.152, 13.809], [0.405, 6.016, 13.809], [-2.834, 9.113, 14.224], [-2.898, 3.711, 14.459], [1.052, 2.28, 14.447], [-4.979, 9.522, 14.604], [-0.955, 8.262, 14.786], [-0.97, 2.858, 14.86], [-4.134, 11.482, 15.354], [-0.098, 4.824, 15.433], [-4.072, 6.23, 15.411], [1.806, 3.915, 15.437], [-2.095, 5.452, 15.49], [-6.084, 6.92, 15.522], [-5.296, 8.723, 16.417], [-1.31, 7.411, 16.494], [-1.298, 2.041, 16.557], [-4.512, 10.501, 17.295], [-4.496, 5.283, 17.365], [-0.492, 3.916, 17.423], [1.582, 3.352, 17.497], [-2.481, 9.967, 17.458], [-2.46, 4.654, 17.501], [2.38, 5.266, 18.372], [-5.694, 7.881, 18.289], [-1.653, 6.578, 18.32], [0.276, 0.36, 18.423], [-3.733, 7.07, 18.432], [0.29, 5.739, 18.451], [-0.838, 3.047, 19.38], [-4.862, 9.711, 19.29], [-0.847, 8.4, 19.311], [1.104, 2.208, 19.38], [-2.922, 8.902, 19.366], [-2.914, 3.553, 19.394], [1.879, 4.076, 20.276], [-6.154, 6.765, 20.234], [-2.134, 5.444, 20.269], [-0.045, 4.957, 20.452], [-4.039, 11.682, 20.448], [-4.044, 6.317, 20.445], [0.704, 6.699, 21.286], [0.728, 1.35, 21.287], [-3.308, 8.065, 21.27]]}, "structure_relaxed_in_r2scan": {"lattice_angstrom": [[4.01, 4.01, 0.0], [-8.019, 8.019, 0.0], [-1.562, -0.319, 38.325]], "species": ["Nb", "Nb", "Nb", "N", "N", "N", "Nb", "Nb", "Nb", "N", "N", "N", "Nb", "Nb", "Nb", "N", "N", "N", "Nb", "N", "Nb", "N", "N", "Nb", "As", "As", "As", "As", "Ga", "Ga", "Ga", "Ga", "As", "As", "As", "As", "Ga", "Ga", "Ga", "Ga", "As", "As", "As", "As", "Ga", "Ga", "Ga", "Ga", "As", "As", "As", "As", "Ga", "Ga", "Ga", "Ga", "As", "As", "As", "As", "Ga", "Ga", "Ga", "Ga", "As", "As", "As", "As", "Ga", "Ga", "Ga", "Ga", "As", "As", "As", "As", "Ga", "Ga", "Ga", "Ga", "As", "As", "As", "As", "Ga", "Ga", "Ga", "Ga", "As", "As", "As", "As", "Ga", "N", "N", "Nb", "Nb", "N", "Nb", "N", "N", "N", "Nb", "Nb", "Nb", "N", "N", "N", "Nb", "Nb", "Nb", "N", "N", "N", "Nb", "Nb", "Nb", "N", "N", "N", "Nb", "Nb", "Nb", "N", "N", "N", "N", "N", "N", "Nb", "Nb", "Nb", "N", "N", "N", "Nb", "Nb", "Nb", "N", "N", "N"], "cartesian_positions_angstrom": [[-0.896, 4.736, -16.122], [-5.008, 6.139, -16.271], [3.138, 3.36, -16.264], [-2.855, 5.683, -16.034], [1.245, 4.335, -16.043], [-6.871, 7.0, -16.004], [-1.996, 2.2, -15.061], [-2.132, 7.65, -15.068], [-6.061, 8.902, -15.009], [-0.116, 1.365, -15.104], [-4.173, 8.02, -15.097], [-0.149, 6.694, -15.026], [-3.218, 4.804, -14.276], [0.669, 3.383, -14.222], [-3.285, 9.897, -14.062], [-5.228, 5.351, -14.152], [-1.35, 3.933, -14.013], [-5.295, 10.673, -14.181], [-0.515, 5.711, -13.342], [-2.453, 6.496, -13.355], [3.545, 4.363, -13.32], [1.495, 5.034, -13.258], [-6.469, 7.808, -13.163], [-4.541, 7.256, -13.132], [0.031, 2.195, -11.521], [-3.958, 9.387, -11.494], [-0.01, 6.974, -11.101], [-4.059, 5.499, -11.027], [-5.988, 9.964, -10.156], [-1.905, 2.228, -9.992], [-2.156, 9.869, -9.845], [-2.006, 6.097, -9.768], [2.035, 4.047, -8.709], [-6.066, 8.005, -8.598], [-1.885, 4.072, -8.396], [-2.1, 8.014, -8.293], [3.971, 4.039, -7.177], [0.144, 4.014, -7.094], [-4.152, 8.016, -7.03], [-3.976, 4.018, -7.059], [0.017, 1.999, -5.686], [0.029, 6.011, -5.661], [-4.027, 6.012, -5.64], [-4.04, 10.066, -5.685], [-6.015, 6.015, -4.253], [2.005, 2.005, -4.253], [2.005, 6.015, -4.253], [-2.005, 6.015, -4.253], [-6.015, 8.019, -2.835], [2.005, 4.01, -2.835], [-2.005, 4.01, -2.835], [-2.005, 8.019, -2.835], [-4.01, 4.01, -1.418], [-4.01, 8.019, -1.418], [4.01, 4.01, -1.418], [0.0, 4.01, -1.418], [-4.01, 6.015, 0.0], [-4.01, 10.024, 0.0], [0.0, 2.005, 0.0], [0.0, 6.015, 0.0], [2.005, 6.015, 1.418], [-2.005, 6.015, 1.418], [-6.015, 6.015, 1.418], [2.005, 2.005, 1.418], [-2.005, 4.01, 2.835], [-2.005, 8.019, 2.835], [-6.015, 8.019, 2.835], [2.005, 4.01, 2.835], [4.01, 4.01, 4.253], [0.0, 4.01, 4.253], [0.0, 8.019, 4.253], [-4.01, 8.019, 4.253], [-0.02, 1.992, 5.647], [-0.016, 6.039, 5.67], [-4.036, 6.021, 5.693], [-3.975, 10.0, 5.682], [-6.021, 9.933, 7.01], [-2.016, 2.024, 7.072], [-2.025, 6.098, 7.084], [-2.0, 9.987, 7.177], [1.975, 3.926, 8.338], [-1.955, 4.091, 8.445], [-6.06, 8.014, 8.554], [-2.012, 8.001, 8.672], [0.066, 3.943, 9.844], [3.865, 4.003, 9.844], [-3.866, 3.924, 9.942], [-4.117, 8.048, 10.072], [0.868, 5.908, 11.192], [-0.585, 1.983, 11.226], [-4.068, 5.923, 11.41], [-4.489, 10.158, 11.465], [-2.27, 10.159, 12.386], [-5.749, 7.741, 13.465], [-1.61, 6.502, 13.596], [0.326, 0.618, 13.689], [-3.55, 7.15, 13.727], [2.291, 5.137, 13.848], [0.381, 6.009, 13.823], [-2.82, 9.103, 14.103], [-2.898, 3.716, 14.468], [1.056, 2.28, 14.395], [-4.925, 9.508, 14.48], [-1.008, 8.214, 14.735], [-0.976, 2.869, 14.834], [-4.099, 11.454, 15.307], [-0.061, 4.837, 15.395], [-4.119, 6.166, 15.353], [1.804, 3.875, 15.399], [-2.079, 5.416, 15.481], [-6.026, 7.097, 15.531], [-5.246, 8.74, 16.431], [-1.303, 7.399, 16.48], [-1.25, 2.041, 16.542], [-4.516, 10.482, 17.206], [-4.5, 5.204, 17.267], [-0.473, 3.876, 17.325], [1.597, 3.351, 17.467], [-2.427, 10.048, 17.435], [-2.449, 4.679, 17.51], [2.389, 5.305, 18.396], [-5.675, 7.905, 18.399], [-1.572, 6.58, 18.384], [0.268, 0.388, 18.375], [-3.694, 7.08, 18.398], [0.359, 5.803, 18.337], [-0.803, 3.096, 19.34], [-4.794, 9.763, 19.287], [-0.832, 8.446, 19.293], [1.185, 2.23, 19.329], [-2.906, 8.942, 19.344], [-2.92, 3.581, 19.408], [1.92, 4.119, 20.23], [-6.069, 6.841, 20.21], [-2.109, 5.466, 20.289], [-0.032, 5.024, 20.351], [-3.966, 11.748, 20.401], [-3.965, 6.395, 20.374], [0.757, 6.724, 21.284], [0.767, 1.375, 21.272], [-3.265, 8.083, 21.273]]}}], "notes_on_the_results": {"notes": ["in cell 1 the two interfaces together are rich in the semiconductor's anions, as the search could choose among a face's endings and add atoms; a real contact with fewer to draw on could have another barrier", "the search could add or remove atoms at the chemical potentials given, as if from a reservoir, and the interface energy includes what that gained; had the two crystals been their only source, with pure elements left over, the same cells would give 2.06 J/m², or less if those elements reacted in turn", "the calculated gap is 0.2 to 0.4 eV narrower than the measured one"]}, "run_times": ["structure search with the learned potential PET-MAD (141 atoms): 1,022 s on 16 vCPUs (AMD EPYC).", "r²SCAN relaxation in our DFT code (141 atoms): 300 s on 16 vCPUs (AMD EPYC).", "r²SCAN single point in our DFT code (141 atoms): 491 s on 16 vCPUs (AMD EPYC)."]}